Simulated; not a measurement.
{"formula": "Pd8AuBi2", "space_group": "C2/m", "property": "plasma frequency and Fermi velocity", "method": {"name": "r²SCAN", "program": "The DFT code and BoltzTraP2 26.3.1", "known_error": "In our tests on 28 metals, its plasma frequencies missed the measured ones by 13% in the median and were mostly too high, most of all in the magnets Fe and FeSn, at 1.7 and 2.6 times the measured."}, "notes": ["BoltzTraP2 interpolated the bands from 6959 irreducible k-points. The sums over the Fermi surface are at 300 K, without spin–orbit coupling. The plasma frequency is Drude's, unscreened. All electrons are taken to have one mean free path λ, which isn't calculated. Correlations that make electrons heavier are left out."], "structure": {"cell": {"a": 14.808, "b": 4.12, "c": 6.548, "beta": 109.79}, "sites": [["Pd", "4i", 0.0851, 0, 0.4524], ["Pd", "4i", 0.172, 0, 0.9148], ["Pd", "4i", 0.3584, 0, 0.8057], ["Pd", "4i", 0.4637, 0, 0.2656], ["Au", "2a", 0, 0, 0], ["Bi", "4i", 0.2909, 0, 0.335]], "relaxed_in": "r²SCAN", "starting_structure": "a calculated one from the Alexandria database"}, "values": {"plasma_frequency_eV": 3.54, "rms_fermi_velocity_1e5_m_per_s": 4.32, "resistivity_times_mean_free_path_1e-16_ohm_m2": 18.3, "lowest_plasma_frequency_eV": 3.13, "highest_plasma_frequency_eV": 3.75, "resistivity_times_mean_free_path_along_best_axis_1e-16_ohm_m2": 16.4, "resistivity_times_mean_free_path_along_worst_axis_1e-16_ohm_m2": 22.8}, "ground_state": {"method": "r²SCAN", "program": "dft", "energy_above_hull_meV_per_atom": 34, "magnetic_order": "none"}, "notes_on_the_results": {"notes": ["The plasma frequency is 3.75 eV at 13° from the normal to the bc plane, 3.71 along b and 3.13 at 13° from c, with a root mean square of 3.54. On their own k-mesh, these sums have 0.44 states per eV and atom at the Fermi level.", "The resistivity times λ is 16.4 × 10⁻¹⁶ Ω m² along b, 16.8 at 8° from the normal to the bc plane and 22.8 at 8° from c, with a harmonic mean of 18.3."]}, "run_times": {"this_property": ["r²SCAN single point with band energies, 18 runs (11 atoms, 240 k-points): from 12 s (bands at 121 k-points) to 38 s (bands at 869 k-points) on 16 vCPUs (AMD EPYC), summing to 8.6 min.", "BoltzTraP2, band interpolation and Boltzmann transport, 4 runs (11 atoms): from 4 s (6 bands, 121 irreducible k-points) to 41 s (7 bands, 2,481 irreducible k-points) on 4 vCPUs (Intel Xeon), summing to 58 s.", "BoltzTraP2, band interpolation and Boltzmann transport (11 atoms, 7 bands, 6,959 irreducible k-points): 2.9 min on 32 vCPUs (AMD EPYC).", "Together these used 3.9 vCPU-hours."]}}